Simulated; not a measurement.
{"formula": "C10H10Cl2Cr2N2O6", "space_group": "P2_1/c", "property": "Bader charges", "method": {"name": "r²SCAN+rVV10, with Bader's analysis of the density", "program": "our DFT code", "known_error": "In our tests on over 100 crystals, our DFT code's and VASP's mean charges of an element differed by 0.01 e in the median, and by about 0.3 e at most, in perchlorates, where our DFT code's match a calculation with all the electrons."}, "notes": ["Sites are numbered by element in the order of the structure's list, and are given only where an element's atoms differ by 0.05 e or more.", "A Bader charge is not an oxidation state: in a salt it's usually smaller, and in an alloy it also counts how the atoms share the space.", "Our own script averages the atoms' charges, and gives any maximum of the density on a bond between two like atoms of a non-metal or metalloid to those atoms.", "The remaining notes are on the crystal's structure and ground state.", "In a crystal of molecules, the gap in r²SCAN+rVV10 was typically 35 to 45% narrower than by G₀W₀ in our tests."], "structure": {"cell": {"a": 5.444, "b": 11.476, "c": 12.189, "beta": 109.87}, "sites": [["N", "4e", 0.0548, 0.2027, 0.4543], ["H", "4e", 0.0653, 0.1155, 0.4376], ["H", "4e", 0.1551, 0.6683, 0.9374], ["H", "4e", 0.2045, 0.6221, 0.398], ["H", "4e", 0.2448, 0.0454, 0.8776], ["H", "4e", 0.2675, 0.2579, 0.8481], ["Cr", "4e", 0.4604, 0.5169, 0.8067], ["C", "4e", 0.0135, 0.0632, 0.9916], ["C", "4e", 0.0741, 0.737, 0.9752], ["C", "4e", 0.0984, 0.6461, 0.4553], ["C", "4e", 0.1519, 0.1037, 0.9212], ["C", "4e", 0.1688, 0.2214, 0.9036], ["O", "4e", 0.1887, 0.0289, 0.3145], ["O", "4e", 0.2997, 0.5139, 0.0782], ["O", "4e", 0.5056, 0.033, 0.1928], ["Cl", "4e", 0.4454, 0.7059, 0.7906]], "relaxed_in": "r²SCAN+rVV10", "starting_structure": "a measured one from the Crystallography Open Database"}, "values": {"mean_charges_e": {"N": -1.35, "H": 0.23, "Cr": 2.09, "C": 0.22, "O": -0.81, "Cl": -0.54}, "charges_of_unlike_sites_e": {"H1": 0.54, "H2": 0.16, "H3": 0.13, "H4": 0.16, "H5": 0.15, "C1": 0.03, "C2": 0.5, "C3": 0.03, "C4": 0.03, "C5": 0.5}, "mean_basin_volumes_Å3": {"N": 12.4, "H": 4.7, "Cr": 7.7, "C": 10.3, "O": 17.6, "Cl": 30.7}}, "ground_state": {"method": "r²SCAN+rVV10", "program": "our DFT code", "energy_above_hull_meV_per_atom": 341, "magnetic_order": "none"}, "notes_on_the_results": {"notes": ["The remaining notes are on the crystal's structure and ground state.", "Its volume ends 8% smaller than in the measured structure from which it began. The calculation leaves out thermal and zero-point expansion."]}, "run_times": {"this_property": ["Our DFT code, r²SCAN+rVV10 single point with Bader charges (64 atoms, 72 k-points): 51 s on 16 vCPUs (Intel Xeon)."]}}